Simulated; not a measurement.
{"formula": "FrEuBi", "space_group": "P4/nmm", "property": "relaxed structure and formation energy", "method": {"name": "r²SCAN+rVV10", "program": "dft", "known_error": "On compounds with a large volume per atom in our tests, it missed measured formation enthalpies by 0.06 eV per atom and volumes by 1.7% on average."}, "notes": ["DFT took every step of the relaxation. No distortion of lower symmetry was looked for, except any that an order of spins or orbitals brings, so the crystal may be unstable against one.", "The values with spin–orbit coupling rest on a further run, with no atom moved and the spins started along c. All the others leave it out.", "The hull is built from a list of measured and predicted phases of these elements, in the same method. Most of those were relaxed by a learned potential and then loosely by DFT, which in a few left the potential's cell as it was.", "Our list of phases has no other structure of this formula, so none was compared.", "Nearly all the compounds of Fr from which the hull is built are copies of like elements' compounds, so a missing competing phase is likelier than usual.", "r²SCAN can make the volume of a compound of divalent Eu 5% too small.", "Francium has no stable isotope, so this crystal is radioactive.", "Its gap is called direct or indirect in the zone of the magnetic cell, which is twice as large as the crystal's primitive cell and folds its bands. r²SCAN puts europium's filled 4f states too high, so the real gap may be much wider than r²SCAN's.", "With spin–orbit coupling a gap in r²SCAN+rVV10 is usually too narrow, so it needn't be nearer the real one than the gap without.", "r²SCAN+rVV10 can choose the wrong magnetic order, or give one to a crystal that really has none."], "caution": "Some of these results are doubtful; see the notes after them.", "values": {"formation_energy_eV_per_atom": -0.833, "energy_above_hull_meV_per_atom": 0, "band_gap_eV": 0.19, "gap_is_direct": true, "least_direct_gap_eV": 0.19, "density_g_per_cm3": 6.71, "volume_Å3_per_atom": 48.16, "magnetic_order": "antiferromagnetic", "kind_of_order_is_decided_in_this_method": false, "net_moment_μB_per_formula_unit": 0.0, "formation_energy_with_spin_orbit_eV_per_atom": -0.825, "band_gap_with_spin_orbit_eV": 0.0, "dimensions_of_bonding": 3, "is_polar": false, "nearest_neighbours_Å": {"Eu–Bi": 3.33, "Fr–Bi": 3.97}, "neighbours": {"Fr": "5 Bi (1 at 3.97 and 4 at 4.30 Å), 4 Eu at 4.36 Å and 4 Fr at 4.66 Å [1 more Bi at 5.07 Å]", "Eu": "4 Bi at 3.33 Å, 4 Eu at 4.00 Å and 4 Fr at 4.36 Å", "Bi": "4 Eu at 3.33 Å and 5 Fr (1 at 3.97 and 4 at 4.30 Å) [1 more Fr at 5.07 Å]"}, "lowest_mixture_of_other_formulas": [{"formula": "Fr3Bi", "space_group": "Fm-3m", "share_of_atoms": 0.444, "formation_energy_eV_per_atom": -0.462, "structure_is_by_analogy": true}, {"formula": "Eu5Bi3", "space_group": "Pnma", "share_of_atoms": 0.296, "formation_energy_eV_per_atom": -1.081, "structure_is_by_analogy": true}, {"formula": "Eu4Bi3", "space_group": "I-43d", "share_of_atoms": 0.259, "formation_energy_eV_per_atom": -1.138, "structure_is_from": "the Materials Project"}], "energy_above_that_mixture_meV_per_atom": -13}, "structure": {"origin_choice": 2, "cell": {"a": 5.657, "c": 9.032}, "sites": [["Fr", "2c", 0.25, 0.25, 0.3672], ["Eu", "2a", 0.75, 0.25, 0], ["Bi", "2c", 0.25, 0.25, 0.8064]], "relaxed_in": "r²SCAN+rVV10", "before_relaxation": {"source": "a guess, made by putting other elements into another crystal's structure, with its cell estimated from like compounds, by learned potentials and a fit to DFT's volumes", "space_group": "P4/nmm", "origin_choice": 2, "cell": {"a": 5.775, "c": 9.249}, "sites": [["Fr", "2c", 0.25, 0.25, 0.3626], ["Eu", "2a", 0.75, 0.25, 0], ["Bi", "2c", 0.25, 0.25, 0.807]]}}, "notes_on_the_results": {"notes": ["The formation energy is relative to bcc Fr (a calculated form, as the solid has never been made), distorted bcc Eu (antiferromagnetic in r²SCAN+rVV10) and rhombohedral Bi.", "The Eu₅Bi₃ in the mixture lies 10 meV per atom below a measured form, which is in space group P6_3/mcm (COD 4002407).", "The relaxed crystal is itself among the listed phases, one built by analogy with a form of CsEuBi.", "The magnetic order is undecided, since the lowest states are too close to rank with confidence.", "In its magnetic order, a distortion strains the crystal by up to 0.3%, which is averaged out in the structure that is given.", "With spin–orbit coupling any gap is at most 0.05 eV."]}, "run_times": {"relaxation_and_ground_state": ["r²SCAN+rVV10 single point, 10 runs (spin-polarised): from 37 s (6 atoms, 75 k-points, light settings) to 2.4 min (6 atoms, 128 k-points) on 4 vCPUs (Intel Xeon), summing to 13 min.", "r²SCAN+rVV10 single point, 3 runs (spin-polarised, light settings): from 40 s (12 atoms, 32 k-points) to 2.0 min (24 atoms, 25 k-points) on 16 vCPUs (Intel Xeon), summing to 3.5 min.", "r²SCAN+rVV10 relaxation, 3 runs (spin-polarised): from 61 s (6 atoms, 128 k-points, 3 steps) to 2.9 min (12 atoms, 64 k-points, 4 steps) on 16 vCPUs, summing to 5.5 min.", "r²SCAN+rVV10 single point with band energies, 3 runs (12 atoms, spin-polarised): from 50 s (24 k-points, bands at 12 k-points) to 2.4 min (64 k-points, bands at 72 k-points) on 16 vCPUs (Intel Xeon), summing to 4.2 min.", "r²SCAN+rVV10+SOC single point with band energies (12 atoms, 24 k-points, bands at 12 k-points): 12 min on 16 vCPUs (Intel Xeon).", "Together these used 7.5 vCPU-hours."]}}